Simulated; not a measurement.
{"formula": "CaY2Te2Se2", "space_group": "P2/m", "property": "lattice thermal conductivity", "of": {"temperature_K": 600}, "method": {"name": "the phonons' Boltzmann equation with three-phonon, four-phonon and isotope scattering, and wave-like tunnelling between branches, on forces from r²SCAN+rVV10", "program": "The DFT code, phono3py 4.13 and FourPhonon 1.3, with our own scripts for the force constants", "known_error": "In our test of r²SCAN near 300 K on 44 crystals that are bonded in three dimensions, it lay typically 13% above single crystals' measured values and 50% above polycrystals', and one in ten was off by a factor of 2."}, "notes": ["The crystal is taken as perfectly ordered, and any mixing of its elements on one kind of site, as in a solid solution, would usually lower the conductivity, and greatly if their masses differ widely.", "The conductivity is a mean over directions, for the perfect lattice as it is at 0 K, whether or not that survives to this temperature.", "The force constants were fitted to the forces in 206 randomly displaced supercells, with Born charges found by perturbation theory with r²SCAN.", "The strongest bonds set the cubic forces' share, which says little of a loosely held atom.", "The carriers' medians are weighted by the heat that each mode carries, and that of the free path needn't be the product of the other two. These medians follow whichever modes still carry the heat, so more scattering can raise them.", "Branches are counted from the lowest at each wavevector.", "The phonons' mesh has 1,683 wavevectors, and a listed mode's share of the heat is that of all its equivalent wavevectors together. The modes nearest Γ also stand for the longer waves that the mesh misses, so their shares, and those of the lowest frequencies, depend on the mesh.", "Tunnelling between branches is in the conductivity, and is left out of the shares of the heat and of the medians.", "An element's sites are numbered in the order in which the structure lists them.", "Wavevectors q are in the reciprocal axes of the conventional cell.", "The values leave out spin–orbit coupling.", "The remaining notes are on the crystal's structure and ground state.", "The gap in r²SCAN+rVV10 is typically 20 to 30% too narrow, by our tests.", "With spin–orbit coupling a gap in r²SCAN+rVV10 is usually too narrow, so it needn't be nearer the real one than the gap without."], "structure": {"cell": {"a": 7.185, "b": 4.284, "c": 7.276, "beta": 102.63}, "sites": [["Ca", "1a", 0, 0, 0], ["Y", "1f", 0, 0.5, 0.5], ["Y", "1g", 0.5, 0, 0.5], ["Te", "2n", 0.2821, 0.5, 0.2316], ["Se", "2m", 0.2153, 0, 0.7095]], "relaxed_in": "r²SCAN+rVV10", "starting_structure": "a calculated one, made by putting other elements into a structure from the Materials Project or the Crystallography Open Database and relaxing it with the learned potential PET-OMat"}, "values": {"conductivity_W_per_m_K": 2.1, "conductivity_by_axis_W_per_m_K": {"a": 2.3, "b": 2.6, "c": 1.6}, "principal_conductivities_W_per_m_K": [1.4, 2.3, 2.6], "isotopically_pure_conductivity_W_per_m_K": 2.1, "conductivity_in_100_nm_grains_W_per_m_K": 1.7, "conductivity_by_axis_within_one_100_nm_grain_W_per_m_K": {"a": 1.8, "b": 2.1, "c": 1.2}, "frequency_below_which_heat_is_carried_in_100_nm_grains_cm-1": {"50%": 56, "90%": 138}, "percent_of_heat_by_the_lowest_three_branches_in_100_nm_grains": 61, "lattice_thermal_diffusivity_mm2_per_s": 1.6, "isochoric_heat_capacity_MJ_per_m3_K": 1.31, "heat_carriers": {"median_free_path_nm": 13, "median_speed_km_per_s": 1.8, "median_lifetime_ps": 7.3, "percent_of_heat_capacity_that_carries_half_the_heat": 2.9}, "frequency_below_which_heat_is_carried_cm-1": {"50%": 48, "90%": 114}, "percent_of_heat_by_frequency_cm-1": {"0 to 20": 17, "20 to 40": 24, "40 to 60": 22, "60 to 80": 14, "80 to 100": 8, "100 to 120": 7, "120 to 140": 2, "140 to 160": 2, "160 to 180": 2, "over 180": 4}, "percent_of_heat_by_branch": {"1": 26, "2": 21, "3": 22, "4": 7, "5": 5, "6": 2, "7 to 21": 18}, "modes_that_carry_the_most_heat": [{"branch": 3, "at": "q = (1/11, 0, 0)", "equivalent_wavevectors": 2, "frequency_cm-1": 18, "speed_km_per_s": 4.1, "lifetime_ps": 77, "percent_of_heat": 2.4}, {"branch": 1, "at": "q = (0, 1/17, 1/9)", "equivalent_wavevectors": 4, "frequency_cm-1": 15, "speed_km_per_s": 2.1, "lifetime_ps": 89, "percent_of_heat": 1.6}, {"branch": 3, "at": "q = (0, 1/17, 0)", "equivalent_wavevectors": 2, "frequency_cm-1": 19, "speed_km_per_s": 4.1, "lifetime_ps": 41, "percent_of_heat": 1.4}, {"branch": 2, "at": "q = (1/11, 0, −1/9)", "equivalent_wavevectors": 2, "frequency_cm-1": 13, "speed_km_per_s": 2.1, "lifetime_ps": 130, "percent_of_heat": 1.3}, {"branch": 1, "at": "q = (0, 1/17, 0)", "equivalent_wavevectors": 2, "frequency_cm-1": 10, "speed_km_per_s": 2.1, "lifetime_ps": 140, "percent_of_heat": 1.2}, {"branch": 3, "at": "q = (0, 0, 1/9)", "equivalent_wavevectors": 2, "frequency_cm-1": 19, "speed_km_per_s": 3.5, "lifetime_ps": 39, "percent_of_heat": 1.1}, {"branch": 1, "at": "q = (1/11, 0, −1/9)", "equivalent_wavevectors": 2, "frequency_cm-1": 12, "speed_km_per_s": 2.0, "lifetime_ps": 120, "percent_of_heat": 1.1}, {"branch": 3, "at": "q = (1/11, 1/17, −1/9)", "equivalent_wavevectors": 4, "frequency_cm-1": 29, "speed_km_per_s": 3.6, "lifetime_ps": 18, "percent_of_heat": 0.8}], "heat_capacity_weighted_anharmonic_linewidth_percent_of_frequency": 2.7, "cubic_forces_at_classical_thermal_displacements_percent_of_harmonic": 27, "four_phonon_percent_of_heat_carrying_phonons_scattering": 12, "tunnelling_percent_of_conductivity": 8}, "ground_state": {"method": "r²SCAN+rVV10", "program": "dft", "energy_above_hull_meV_per_atom": 23, "magnetic_order": "none"}, "notes_on_the_results": {"notes": ["The direction of the lowest principal value lies 15° from the normal to a and b.", "The conductivity would be 14% higher without four-phonon scattering, and unchanged in the relaxation-time approximation.", "Our own correction for the longest sound waves, which phono3py's mesh samples poorly, gives 7% of the conductivity.", "The grains' walls are taken to scatter every phonon. The conductivity in grains includes 0.16 W/(m K) of tunnelling, which was calculated again with the walls' scattering added to the modes' widths. The values by axis within one grain include tunnelling.", "Tunnelling isn't calculated again for the mean values without four-phonon scattering and with one isotope of each element, but is held at 0.16 W/(m K).", "By the fitted force constants, the lowest optical mode at Γ is 64 cm⁻¹, with 35% of its kinetic energy on Y (22% on Y1 and 13% on Y2), 35% on Se and 25% on Te; and the lowest mode of the waves that double the cell, at q = (1/2, 0, 1/2), is 32 cm⁻¹, with 54% of its kinetic energy on Te, 26% on Y (26% on Y2) and 12% on Ca. Under 40 cm⁻¹ the fit can be off by tens of cm⁻¹, and can hide a weak instability. A mode can be low because its atoms are heavy, so these shares needn't show which atom is held most loosely.", "A separate calculation of its harmonic spectrum, by frozen waves, found no imaginary mode at its own wavevectors."]}, "run_times": {"this_property": ["Drawing of randomly displaced supercells: 1 s on 4 vCPUs (AMD EPYC).", "r²SCAN+rVV10 single point, 148 runs: from 8 s (28 atoms, 2×2×2 k-mesh) to 34 s (35 atoms, 2×2×2 k-mesh) on 16 vCPUs, summing to 29 min.", "r²SCAN+rVV10 single point, 62 runs: from 15 s (21 atoms, 8 k-points) to 26 s (21 atoms, 12 k-points) on 4 vCPUs (AMD EPYC), summing to 22 min.", "r²SCAN DFPT permittivity and Born charges with their ground state (7 atoms, 120 k-points, further k-points of its own for the field's response): 34 s on 16 vCPUs (AMD EPYC).", "phono3py and FourPhonon, phonon Boltzmann transport with three-phonon scattering and randomly sampled four-phonon processes, after a fit of force constants to given forces (7 atoms, 1,683 three-phonon q-points): 5.5 min on 16 vCPUs (AMD EPYC).", "Together these used 11 vCPU-hours."]}}